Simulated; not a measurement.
{"formula": "Sr2Hf3O8", "space_group": "C2/m", "property": "point defect", "of": {"defect": "interstitial Hf"}, "method": {"name": "r²SCAN supercell at one k-point, searched from several starting structures in PBEsol, corrected for its size, and set against HSE06's band edges", "program": "VASP 6.6.1, with our DFT code for the band edges and the permittivity, and pydefect 0.10.1 for the correction"}, "notes": ["Charges from +4 to −2 were calculated, in a supercell of 65 atoms whose images lie 9.9 Å apart. There, at one mean-value k-point, away from Γ, VASP relaxed 25 defect structures with PBEsol, and then, with r²SCAN, the best at each charge that the defect held. A relaxation stops, often at its first step in the second functional, once it is predicted to gain under 4 meV more in the first or 8 meV in the second, and that gain is counted. One that runs out of steps may have up to 50 meV left. The size correction (after Kumagai and Oba) uses a static permittivity of 9.4 to 17.6 by axis.", "The remaining notes are on the crystal's structure and ground state.", "The gap in r²SCAN is typically 20 to 30% too narrow, by our tests."], "caution": "Some of these results are doubtful; see the notes after them.", "structure": {"cell": {"a": 11.859, "b": 6.515, "c": 5.451, "beta": 110.71}, "sites": [["Sr", "4i", 0.2798, 0, 0.8409], ["Hf", "2a", 0, 0, 0], ["Hf", "4h", 0, 0.2629, 0.5], ["O", "4i", 0.0961, 0, 0.4071], ["O", "4i", 0.3969, 0, 0.5445], ["O", "8j", 0.1027, 0.2169, 0.8912]], "relaxed_in": "r²SCAN", "starting_structure": "a calculated one from the Alexandria database"}, "values": {"host_band_gap_eV": 5.95, "stable_charges": null, "transition_levels": [{"charges": "+4/+3", "above_valence_band_eV": 4.11, "below_conduction_band_eV": 1.85}, {"charges": "+3/+2", "above_valence_band_eV": null, "below_conduction_band_eV": null}, {"charges": "+2/+1", "above_valence_band_eV": null, "below_conduction_band_eV": null}, {"charges": "+1/0", "above_valence_band_eV": 5.11, "below_conduction_band_eV": 0.84}, {"charges": "0/-1", "above_valence_band_eV": 5.14, "below_conduction_band_eV": 0.81}, {"charges": "-1/-2", "above_valence_band_eV": 5.53, "below_conduction_band_eV": 0.42}], "formation_energy_with_fermi_level_at_valence_band_top_eV": {"+4": -13.82, "+3": -9.71, "+2": null, "+1": 0.05, "0": 5.16, "-1": 10.3, "-2": 15.83}, "formation_energy_with_fermi_level_in_mid_gap_eV": -1.92, "growth_for_these_energies": {"favours_the_defect": "most", "chemical_potentials_from_elements_at_0_K_eV": {"Hf": -0.06}, "in_equilibrium_with": ["the phases into which the crystal would decompose, in its place", "solid HfO₂ from the Materials Project", "solid Hf₆O (structure by analogy)"]}, "opposite_growth": {"chemical_potentials_from_elements_at_0_K_eV": {"Hf": -9.21}, "in_equilibrium_with": ["the phases into which the crystal would decompose, in its place", "O₂ gas at 1000 K and 1 bar", "solid HfO₂ from the Materials Project"], "adds_to_formation_energy_eV": 9.14}, "unpaired_electrons": {"+4": 0, "+3": 1, "+2": 0, "+1": 1, "0": 0, "-1": 1, "-2": 0}, "capture_of_a_carrier": {"charge_before": 3, "captures": "hole", "zero_phonon_line_eV": 4.1, "relaxation_energy_eV": 1.07, "mean_phonon_energy_meV": null, "huang_rhys_factor": null, "classical_barrier_to_nonradiative_capture_eV": null, "emission_peak_if_radiative_eV": 3.03, "emission_width_at_300_K_eV": 0.69}}, "ground_state": {"method": "r²SCAN", "program": "our DFT code", "energy_above_hull_meV_per_atom": 69, "magnetic_order": "none"}, "notes_on_the_results": {"notes": ["Aligned by the mean electrostatic potential, HSE06's valence-band top lies 0.73 eV below r²SCAN's, and its conduction-band bottom 0.37 eV above r²SCAN's, whose gap is 4.86 eV with the supercell's settings. These values leave out spin–orbit coupling, which hardly changes the ground state's gap. Unless it is said below, a deep level stays put while those edges move, so its depth changes by that edge's shift.", "At a charge of +4, it has 6 O at 2.00 to 2.17 Å, and one Sr atom has moved 1.9 Å off its site. At a charge of +3, with one unpaired electron and 69% of the atoms' spin on one Hf, it has 6 O at 2.14 Å. At a charge of +1, with one unpaired electron and 71% of the atoms' spin on two Hf, it has 4 O at 2.09 to 2.25 Å. At a charge of 0, it has 4 O at 2.10 to 2.32 Å. At a charge of −1, with one unpaired electron and 73% of the atoms' spin on four Hf, it has 4 O at 2.11 to 2.42 Å.", "These energies put the crystal 69 meV per atom above its competing phases of other formulas, so it is taken as level with them, which narrows the chemical potentials' range or fixes them. From its element at 0 K, whatever else that would form, it costs 0.06 eV less.", "At a charge of +3 the defect can capture a hole from the valence-band top, which frees 4.10 eV. The atoms then rearrange, by 18.0 amu^½ Å in mass-weighted distance, and give 1.07 eV to phonons, so the emission peaks at 3.03 eV. Of that relaxation, 0.56 eV is the correction for the cell's size, mostly for the ions' polarisation beyond it. The motion and its forces are only those within the cell. An atom moves by 1.5 Å or more, so that distance is too long if a like site lies nearer. By the forces that set off that motion, the phonons' mean energy is 69 meV, and so the Huang–Rhys factor is 15. That makes the band 0.64 eV wide at half its height in the cold, and 0.69 eV at 300 K. The two states' parabolas cross 2.1 eV up, which is the classical barrier to capture without light. Any error in HSE06's gap passes into these energies. One pair of parabolas doesn't describe so long a move, so the phonons' energy, the Huang–Rhys factor and the barrier can't be trusted. This isn't the light of a transition within Hf's own d or f shells, which wasn't calculated. The hole is taken from its band's edge, though by this method it first traps itself in this crystal, by 0.79 eV, which would lower the zero-phonon line by as much. In our tests in GaN, this method's emission peaks were 0.15 to 0.9 eV too low.", "Where Hf has a partly filled d or f shell, its levels are less sure, since r²SCAN misplaces such a shell. At a charge of −2, besides the usual starting structures, one of the structures began with this Hf in the void that it takes at a charge of 0, and one in another void that was used for the positive charges. In r²SCAN the best structure at −2 came from such a starting structure. At −2, r²SCAN relaxed more than one structure, and the first was kept unless another lay over 0.05 eV lower, both with and without the size correction.", "The closed shell at a charge of +2 came out unstable beside a stable open one, from whose structure it wasn't started. So a lower form or spin of it may have been missed, and its energy and levels aren't settled.", "These numbers aren't settled, and are only for information. The charges that came out stable are +4, +3, +1, 0, −1 and −2. With the Fermi level at the valence-band top, the formation energy came out at −4.67 eV at a charge of +2. Counted from the valence-band top, the runs put the level (+3/+1) at 4.88 eV.", "O₂ is taken as no richer than at 1000 K and 1 bar, and all else is at 0 K. With the Fermi level less than 3.46 eV above the valence-band top its energy is below zero, so it would form until it had pushed the Fermi level back. No growth is in equilibrium with so unstable a crystal. Its own atoms' chemical potentials are on average 0.07 eV higher than those that are used, and one element's may be many times that, which would shift the formation energies, but not the levels.", "The size correction reaches 2.6 eV, so the energy at a charge of +4 and +3 is less sure. By this method, the last electron at a charge of −2 is bound hardly more deeply, if at all, than one that traps itself in the perfect crystal, which gains 0.34 eV with its self-interaction avoided. So it may belong or pass to the host, and that charge may not be stable. The charge 0 is stable by only 0.02 eV, which is within this method's error, so it may not be stable at all. Its structure at a charge of +2 and −2 isn't described here, and may differ by bonds that are broken or made. Each charge's spin was chosen at a k-point that splits degenerate levels, and in PBEsol unless another came close there, so a higher one may be the true one. Only its likeliest places were calculated, so a lower one may have been missed. Only the nearest neighbours are listed, so longer bonds may be left out. HSE06 often makes so wide a gap too narrow, by a few tenths of an eV or, in the widest, by over 2 eV, so levels may lie further from one edge or both than is given, and one just inside the true gap may be missed. The edges' error also passes into the formation energies of charged states, and of those with a shallow or localised carrier."], "on_the_method": {"known_error": "This sort of defect wasn't checked systematically, but donors' levels deeper than 0.1 eV were 0.4 eV from measured ones on average, and anion vacancies' 0.6 eV; formation energies were 0.5 eV off for Schottky and Frenkel pairs, nearly all in halides, and a like calculation of neutral oxygen vacancies was 0.8 eV off."}}, "run_times": {"this_property": ["Our DFT code, r²SCAN single point (13 atoms, 48 k-points): 8 s on 4 vCPUs (Intel Xeon 6975P-C).", "Our DFT code, HSE06 single point with band energies (13 atoms, 30 k-points, bands at 5 k-points): 40 s on 16 vCPUs (AMD EPYC).", "Our DFT code, r²SCAN single point with band energies (13 atoms, 135 k-points, bands at 4 k-points): 20 s on 4 vCPUs (Intel Xeon 6975P-C).", "Our DFT code, r²SCAN DFPT Γ-point phonons, permittivity and Born charges with their ground state (13 atoms, 48 k-points, further k-points of its own for the field's response): 5 s on one H100 GPU.", "pydefect, finite-size charge corrections, 33 runs: 2 to 4 s each on 4 vCPUs (AMD EPYC), summing to 80 s.", "Its runs, timed or not, include those on the perfect crystal, and any on an element, but not those behind its hull of competing phases."]}}